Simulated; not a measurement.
{"formula": "ZrVPd6", "space_group": "P4/mmm", "property": "relaxed structure and formation energy", "method": {"name": "r²SCAN", "program": "dft", "known_error": "On magnetic metals in our tests, it missed measured formation enthalpies by 0.08 eV per atom and volumes by 2% on average. Its competing phases and elements may have used any of our builds. Put on one zero, their energies agreed within 0.13 meV per atom in nine of ten, but about one magnetic run in fifty ended in another state."}, "notes": ["A learned potential took the relaxation's first steps, and DFT finished it. No distortion of lower symmetry was looked for, except any that an order of spins or orbitals brings, so the crystal may be unstable against one.", "The hull is built from a list of measured and predicted phases of these elements, in the same method. Most of those were relaxed by a learned potential and then loosely by DFT, which in a few left the potential's cell as it was.", "In our tests the cohesive energies of 22 transition metals missed by 0.4 eV per atom on average, and a compound carries its elements' errors in proportion.", "The states at the Fermi level are averaged over about 0.1 eV.", "A label such as Pd1 counts that element's sites, in the structure's order.", "The formation energy is relative to ω-Zr (lower in r²SCAN than its usual form), bcc V and fcc Pd (ferromagnetic in r²SCAN, unlike the real metal; the moments lower that metal by about 10 meV per Pd atom).", "Our list of phases has no other structure of this formula, so none was compared.", "r²SCAN can give a metal moments that are too large, or that the real one lacks, and can choose the wrong order."], "structure": {"cell": {"a": 3.951, "c": 7.864}, "sites": [["Zr", "1a", 0, 0, 0], ["V", "1b", 0, 0, 0.5], ["Pd", "1c", 0.5, 0.5, 0], ["Pd", "1d", 0.5, 0.5, 0.5], ["Pd", "4i", 0, 0.5, 0.2555]], "relaxed_in": "r²SCAN", "before_relaxation": {"source": "a calculated one from the Alexandria database", "space_group": "P4/mmm", "cell": {"a": 3.977, "c": 7.934}, "sites": [["Zr", "1a", 0, 0, 0], ["V", "1b", 0, 0, 0.5], ["Pd", "1c", 0.5, 0.5, 0], ["Pd", "1d", 0.5, 0.5, 0.5], ["Pd", "4i", 0, 0.5, 0.2569]]}}, "values": {"formation_energy_eV_per_atom": -0.557, "energy_above_hull_meV_per_atom": 6, "cohesive_energy_eV_per_atom": 4.93, "band_gap_eV": 0.0, "states_at_fermi_level_per_eV_per_atom": 0.28, "unenhanced_sommerfeld_coefficient_mJ_per_K2_per_mol_of_atoms": 0.65, "density_g_per_cm3": 10.56, "volume_Å3_per_atom": 15.34, "magnetic_order": "ferromagnetic", "kind_of_order_is_decided_in_this_method": true, "net_moment_μB_per_formula_unit": 1.66, "dimensions_of_bonding": 3, "is_polar": false, "nearest_neighbours_Å": {"Pd–Pd": 2.76, "V–Pd": 2.76, "Zr–Pd": 2.79}, "neighbours": {"Zr": "12 Pd (4 at 2.79 and 8 at 2.82 Å) [cuboctahedron]", "V": "12 Pd (8 at 2.76 and 4 at 2.79 Å) [cuboctahedron]", "Pd1": "4 Zr at 2.79 Å and 8 Pd at 2.82 Å [cuboctahedron]", "Pd2": "8 Pd at 2.76 Å and 4 V at 2.79 Å [cuboctahedron]", "Pd3": "2 V at 2.76 Å, 8 Pd (2 at 2.76, 4 at 2.79 and 2 at 2.82 Å) and 2 Zr at 2.82 Å [cuboctahedron]"}, "shortest_distances_of_other_pairs_Å": {"Zr–V": 3.93, "Zr–Zr": 3.95, "V–V": 3.95}, "lowest_mixture_of_other_formulas": [{"formula": "VPd3", "space_group": "I4/mmm", "share_of_atoms": 0.5, "formation_energy_eV_per_atom": -0.278, "structure_is_from": "the Materials Project"}, {"formula": "ZrPd3", "space_group": "P6_3/mmc", "share_of_atoms": 0.5, "formation_energy_eV_per_atom": -0.847, "structure_is_from": "the Materials Project"}], "energy_above_that_mixture_meV_per_atom": 6}, "notes_on_the_results": {"notes": ["Its electrons could fill whole bands, but these overlap the next by at least 1.74 eV."]}, "run_times": {"relaxation_and_ground_state": ["The learned potential PET-OMat, first guess at the structure, which DFT may not use (8 atoms): 7 s on 4 vCPUs (AMD EPYC).", "r²SCAN single point, 10 runs: from 10 s (8 atoms, 64 k-points, spin-polarised) to 45 s (8 atoms, 784 k-points, spin-polarised) on 4 vCPUs (AMD EPYC), summing to 4.0 min.", "r²SCAN single point, 6 runs (spin-polarised): from 14 s (16 atoms, 200 k-points, light settings) to 86 s (32 atoms, 196 k-points) on 16 vCPUs (AMD EPYC), summing to 3.5 min.", "r²SCAN relaxation, 2 runs (spin-polarised, 4 steps): 12 s (8 atoms, 294 k-points) and 59 s (16 atoms, 392 k-points) on 16 vCPUs (AMD EPYC).", "r²SCAN single point with band energies (8 atoms, 784 k-points, bands at 186 k-points, spin-polarised): 20 s on 16 vCPUs (AMD EPYC).", "Together these used 96 vCPU-minutes."]}}